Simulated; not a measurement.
{"formula": "Ga2Ge2O7", "space_group": "P2_1/c", "property": "relaxed structure and formation energy", "method": {"name": "r²SCAN", "program": "dft", "known_error": "On oxides and halides in our tests, it missed measured formation enthalpies by 0.07 eV per atom and volumes by 1% on average. Its competing phases and elements may have used any of our builds. Put on one zero, their energies agreed within 0.13 meV per atom in nine of ten, but about one magnetic run in fifty ended in another state."}, "notes": ["A learned potential took the relaxation's first steps, and DFT finished it. No distortion of lower symmetry was looked for, except any that an order of spins or orbitals brings, so the crystal may be unstable against one.", "The hull is built from a list of measured and predicted phases of these elements, in the same method. Most of those were relaxed by a learned potential and then loosely by DFT, which in a few left the potential's cell as it was.", "A label such as O1 counts that element's sites, in the structure's order.", "The formation energy is relative to α-Ga, diamond Ge and O₂ molecules.", "The gap in r²SCAN is typically 20 to 30% too narrow, by our tests."], "structure": {"cell": {"a": 4.984, "b": 9.688, "c": 5.583, "beta": 103.08}, "sites": [["Ga", "4e", 0.3407, 0.1859, 0.6564], ["Ge", "4e", 0.1577, 0.6033, 0.323], ["O", "2a", 0, 0, 0], ["O", "4e", 0.1005, 0.2186, 0.3253], ["O", "4e", 0.3073, 0.5012, 0.1384], ["O", "4e", 0.42, 0.7096, 0.5006]], "relaxed_in": "r²SCAN", "before_relaxation": {"source": "a calculated one from the Alexandria database", "space_group": "P2_1/c", "cell": {"a": 5.034, "b": 9.819, "c": 5.69, "beta": 103.13}, "sites": [["Ga", "4e", 0.339, 0.1866, 0.6586], ["Ge", "4e", 0.1581, 0.6019, 0.3234], ["O", "2a", 0, 0, 0], ["O", "4e", 0.0999, 0.2174, 0.3257], ["O", "4e", 0.3078, 0.5001, 0.1405], ["O", "4e", 0.421, 0.7097, 0.4973]]}}, "values": {"formation_energy_eV_per_atom": -1.885, "energy_above_hull_meV_per_atom": 56, "cohesive_energy_eV_per_atom": 4.91, "band_gap_eV": 3.36, "gap_is_direct": true, "least_direct_gap_eV": 3.36, "density_g_per_cm3": 5.02, "volume_Å3_per_atom": 11.94, "magnetic_order": "none", "dimensions_of_bonding": 3, "is_polar": false, "nearest_neighbours_Å": {"Ge–O": 1.72, "Ga–O": 1.82}, "neighbours": {"Ga": "5 O at 1.82 to 2.03 Å [distorted GaO₅ trigonal bipyramid]", "Ge": "4 O (2 at 1.72, 1 at 1.76 and 1 at 1.78 Å) [GeO₄ tetrahedron, angles 105 to 117°]", "O1": "2 Ge at 1.72 Å (180° apart)", "O2": "1 Ge at 1.76 Å and 2 Ga at 1.92 and 1.99 Å", "O3": "1 Ge at 1.72 Å and 1 Ga at 1.82 Å (Ge–O–Ga 126°)", "O4": "1 Ge at 1.78 Å and 2 Ga at 1.92 and 2.03 Å"}, "shortest_distances_of_other_pairs_Å": {"Ga–Ga": 3.06, "Ga–Ge": 3.15, "Ge–Ge": 3.43}, "lowest_mixture_of_other_formulas": [{"formula": "GeO2", "space_group": "P4_2/mnm", "share_of_atoms": 0.545, "formation_energy_eV_per_atom": -1.818, "structure_is_from": "the Materials Project"}, {"formula": "Ga2O3", "space_group": "C2/m", "share_of_atoms": 0.455, "formation_energy_eV_per_atom": -2.087, "structure_is_from": "the Materials Project"}], "energy_above_that_mixture_meV_per_atom": 56}, "notes_on_the_results": {"notes": ["Through its 5 O, Ga shares edges with 2 Ga, and corners with 5 Ge. Through its 4 O, Ge shares corners with 5 Ga and 1 Ge (Ge–O–Ge 180°).", "Another structure of this formula, one built by analogy in space group C2/c, lies 20 meV per atom below the crystal. That structure has a formation energy of −1.904 eV per atom and 12.0 Å³ per atom, and is listed with 22 atoms in its primitive cell. On its own mesh of k-points, that structure's gap is 3.6 eV in r²SCAN.", "No moments survive from a start with parallel spins.", "The band gap is direct, at Γ."]}, "run_times": {"relaxation_and_ground_state": ["The learned potential PET-MAD, first guess at the structure, which DFT may not use (22 atoms): 19 s on 4 vCPUs (AMD EPYC).", "r²SCAN single point, 2 runs (22 atoms): 30 s (144 k-points) and 32 s (40 k-points, spin-polarised) on 4 vCPUs (Intel Xeon).", "r²SCAN relaxation (22 atoms, 40 k-points, 6 steps): 16 s on 4 vCPUs (AMD EPYC 9R45).", "r²SCAN single point with band energies, 2 runs (22 atoms, 40 k-points): 13 s (bands at 15 k-points) and 23 s (bands at 108 k-points) on 4 vCPUs (Intel Xeon 6975P-C).", "Together these used 8.9 vCPU-minutes."]}}